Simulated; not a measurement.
{"formula": "SrRhSb", "space_group": "Pnma", "property": "plasma frequency and Fermi velocity", "method": {"name": "r²SCAN", "program": "The DFT code and BoltzTraP2 26.3.1", "known_error": "In our tests on 28 metals, its plasma frequencies missed the measured ones by 13% in the median and were mostly too high, most of all in the magnets Fe and FeSn, at 1.7 and 2.6 times the measured."}, "notes": ["BoltzTraP2 interpolated the bands from 850 irreducible k-points. The sums over the Fermi surface are at 300 K, without spin–orbit coupling. The plasma frequency is Drude's, unscreened. All electrons are taken to have one mean free path λ, which isn't calculated. Correlations that make electrons heavier are left out."], "structure": {"cell": {"a": 7.731, "b": 4.737, "c": 7.752}, "sites": [["Sr", "4c", 0.0169, 0.25, 0.1881], ["Rh", "4c", 0.3207, 0.25, 0.9096], ["Sb", "4c", 0.179, 0.25, 0.588]], "relaxed_in": "r²SCAN", "starting_structure": "a calculated one from the Alexandria database"}, "values": {"plasma_frequency_eV": 3.32, "rms_fermi_velocity_1e5_m_per_s": 4.05, "resistivity_times_mean_free_path_1e-16_ohm_m2": 19.3, "lowest_plasma_frequency_eV": 2.86, "highest_plasma_frequency_eV": 3.99, "resistivity_times_mean_free_path_along_best_axis_1e-16_ohm_m2": 14.1, "resistivity_times_mean_free_path_along_worst_axis_1e-16_ohm_m2": 24.6}, "ground_state": {"method": "r²SCAN", "program": "dft", "energy_above_hull_meV_per_atom": 55, "magnetic_order": "none"}, "notes_on_the_results": {"notes": ["The plasma frequency is 3.99 eV along b, 2.99 along c and 2.86 along a, with a root mean square of 3.32. On their own k-mesh, these sums have 0.61 states per eV and atom at the Fermi level.", "The resistivity times λ is 14.1 × 10⁻¹⁶ Ω m² along b, 22.8 along c and 24.6 along a, with a harmonic mean of 19.3.", "The remaining notes are on the crystal's structure and ground state.", "The crystal lies 55 meV per atom above another structure of this formula, one from Alexandria in space group P2_1/c."]}, "run_times": {"this_property": ["r²SCAN single point with band energies, 7 runs (12 atoms, 160 k-points): from 18 s (bands at 141 k-points) to 54 s (bands at 850 k-points) on 16 vCPUs (Intel Xeon), summing to 3.3 min.", "BoltzTraP2, band interpolation and Boltzmann transport, 4 runs (12 atoms): from 3 s (10 bands, 141 irreducible k-points) to 7 s (10 bands, 850 irreducible k-points) on 4 vCPUs (Intel Xeon), summing to 20 s.", "Together these used 54 vCPU-minutes."]}}